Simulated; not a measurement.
{"formula": "YPd2Ge", "space_group": "Pnma", "property": "Bader charges", "method": {"name": "r²SCAN, with Bader's analysis of the density", "program": "our DFT code", "known_error": "In our tests on over 100 crystals, our DFT code's and VASP's mean charges of an element differed by 0.01 e in the median, and by about 0.3 e at most, in perchlorates, where our DFT code's match a calculation with all the electrons."}, "notes": ["A Bader charge is not an oxidation state: in a salt it's usually smaller, and in an alloy it also counts how the atoms share the space.", "Our own script averages the atoms' charges, and gives any maximum of the density on a bond between two like atoms of a non-metal or metalloid to those atoms.", "Electrons between the atoms, as in an electride, count as an atom's unless the density has a maximum there."], "values": {"mean_charges_e": {"Y": 1.77, "Pd": -0.79, "Ge": -0.19}, "mean_basin_volumes_Å3": {"Y": 15.1, "Pd": 20.5, "Ge": 16.7}}, "structure": {"cell": {"a": 7.395, "b": 7.067, "c": 5.577}, "sites": [["Y", "4c", 0.0295, 0.25, 0.1457], ["Pd", "8d", 0.1808, 0.0519, 0.5881], ["Ge", "4c", 0.3791, 0.25, 0.8551]], "relaxed_in": "r²SCAN", "starting_structure": "a calculated one from the Materials Project"}, "ground_state": {"method": "r²SCAN", "program": "our DFT code", "energy_above_hull_meV_per_atom": 0, "magnetic_order": "none"}, "run_times": {"this_property": ["Our DFT code, r²SCAN single point with Bader charges (16 atoms, 300 k-points): 17 s on 16 vCPUs (AMD EPYC)."]}}